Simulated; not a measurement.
{"formula": "TlPrTe2", "space_group": "R-3m", "property": "phonon spectrum", "method": {"name": "harmonic phonons by finite displacements in r²SCAN+rVV10", "program": "Our DFT code for the forces and phonopy 4.13 for the interpolation, with our own scripts for the force constants and sums", "known_error": "In our tests of r²SCAN on insulators without moments, the highest optical frequency at Γ, without any longitudinal shift, was typically 1.3% from the measured one (91 crystals) and the entropy at 298 K 1.2% (62), with nine in ten within about 6 and 4%, but one soft polar mode was 30% too low."}, "notes": ["The force constants are from frozen waves at 4 distinct wavevectors, on a superlattice that is at least 9 Å across.", "The LO–TO splitting is from Born charges and ε∞ found by perturbation theory in our DFT code with r²SCAN.", "The optical frequencies at Γ are without the shift of the longitudinal modes.", "On a superlattice under 10 Å across the displacements may be off by 5% or more, since it has few of the long waves on which they rest.", "The sums over the modes are given whether or not the crystal survives to each temperature, and leave out anharmonicity and thermal expansion.", "The sums also lack the part of the 4f electrons that are held in the core.", "An instability between the calculated wavevectors could be missed, as could a weak one to a uniform strain.", "The Debye temperature is that of a Debye spectrum with the same mean frequency, and can lie far from the usual one, which rests on the sound waves.", "The dispersion's lines are in the reciprocal axes of the conventional cell, and run from Γ up to the wave that doubles the primitive cell. A point with * is interpolated, which is least sure for the lowest branches, and can make a real mode imaginary. At ζ = 0 the longitudinal modes have their shift for that direction. On a superlattice under 10 Å across, a low mode with * can be off by half or more, as one was in our test of HfVGe.", "Wavevectors q are in the reciprocal axes of the conventional cell.", "The vibrations are calculated without spin–orbit coupling, which can shift them with such heavy atoms.", "Our tests of these vibrations against measurement had no crystal with a partly filled 4f shell in the core.", "The remaining notes are on the crystal's structure and ground state.", "Pr is calculated as trivalent, with its 4f electrons held in the core, so their moment and levels are left out. Its PAW file is pslibrary's, regenerated with an added f projector that was set by agreement with VASP.", "Without spin–orbit coupling, a narrow gap in r²SCAN+rVV10 of a compound of Sb, Te, Hg or Tl can be too wide as well as too narrow.", "With spin–orbit coupling a gap in r²SCAN+rVV10 is usually too narrow, so it needn't be nearer the real one than the gap without.", "The ground state's values with spin–orbit coupling are our DFT code's without it, plus the changes that VASP finds in r²SCAN, since our DFT code can't add it with our PAW files that hold 4f electrons in the core."], "caution": "The crystal's structure or ground state is in some doubt; see the notes after the results.", "values": {"has_imaginary_modes": false, "highest_frequency_cm-1": 160, "optical_frequencies_at_gamma_cm-1": [45, 45, 62, 94, 94, 105, 105, 113, 142], "highest_longitudinal_frequency_at_gamma_cm-1": 160, "frequencies_at_zone_boundary_cm-1": {"q = (0, 1/2, 1)": [32, 32, 40, 57, 59, 83, 94, 99, 104, 111, 113, 137], "q = (0, 0, 3/2)": [34, 34, 36, 36, 49, 59, 93, 93, 106, 106, 118, 159], "q = (1/2, 0, 1/2)": [37, 40, 49, 54, 59, 83, 89, 91, 106, 113, 114, 144]}, "dispersion_cm-1": {"(ζ, 0, 0)": {"ζ = 0": [0, 0, 0, 45, 47, 62, 94, 94, 105, 113, 142, 150], "ζ = 3/8*": [36, 40, 43, 56, 58, 80, 89, 95, 107, 109, 116, 144], "ζ = 3/4*": [28, 33, 43, 52, 58, 72, 89, 102, 107, 109, 129, 135], "ζ = 9/8*": [29, 34, 42, 42, 48, 62, 90, 95, 107, 110, 124, 151], "ζ = 3/2": [32, 32, 40, 57, 59, 83, 94, 99, 104, 111, 113, 137]}, "(ζ, ζ, 0)": {"ζ = 0": [0, 0, 0, 45, 47, 62, 94, 94, 105, 113, 142, 150], "ζ = 1/6*": [32, 39, 41, 57, 61, 71, 89, 90, 106, 111, 128, 142], "ζ = 1/4*": [37, 39, 40, 53, 74, 79, 88, 90, 107, 113, 123, 133], "ζ = 1/3*": [38, 41, 42, 51, 81, 81, 91, 92, 99, 114, 125, 125], "ζ = 1/2": [32, 32, 40, 57, 59, 83, 94, 99, 104, 111, 113, 137]}, "(0, 0, ζ)": {"ζ = 0": [0, 0, 0, 45, 45, 83, 94, 94, 105, 105, 113, 160], "ζ = 3/8*": [10, 10, 14, 45, 45, 81, 94, 94, 105, 105, 114, 160], "ζ = 3/4*": [20, 20, 28, 43, 43, 75, 94, 94, 105, 105, 116, 160], "ζ = 9/8*": [28, 28, 40, 40, 41, 66, 93, 93, 105, 105, 117, 159], "ζ = 3/2": [34, 34, 36, 36, 49, 59, 93, 93, 106, 106, 118, 159]}}, "density_of_states": {"bin_width_cm-1": 10, "percent_of_modes": [0, 0, 2, 15, 10, 10, 5, 4, 10, 11, 11, 9, 4, 5, 3, 0]}, "mean_frequency_cm-1": 80, "mean_frequency_by_element_cm-1": {"Tl": 43, "Pr": 98, "Te": 91}, "debye_temperature_of_the_mean_frequency_K": 154, "widest_gap_cm-1": 0, "zero_point_energy_meV_per_atom": 15.0, "vibrational_free_energy_meV_per_atom": {"50 K": 13, "100 K": 3, "200 K": -33, "298 K": -80, "600 K": -271, "1000 K": -584}, "vibrational_entropy_J_per_K_mol_atoms": {"50 K": 11.9, "100 K": 25.5, "200 K": 41.6, "298 K": 51.3, "600 K": 68.6, "1000 K": 81.4}, "isochoric_heat_capacity_J_per_K_mol_atoms": {"50 K": 16.2, "100 K": 22.0, "200 K": 24.1, "298 K": 24.6, "600 K": 24.9, "1000 K": 24.9}, "isochoric_specific_heat_at_298_K_J_per_g_K": 0.164, "mean_on_site_force_constant_N_per_m": {"Tl": 25, "Pr": 90, "Te": 66}, "rms_displacement_along_one_axis_at_298_K_Å": {"Tl": 0.151, "Pr": 0.102, "Te": 0.104}, "rms_displacement_along_one_axis_at_0_K_Å": {"Tl": 0.045, "Pr": 0.039, "Te": 0.041}, "rms_displacement_by_axis_at_298_K_Å": {"Tl": {"c": 0.146, "perpendicular to c": 0.153}, "Pr": {"c": 0.116, "perpendicular to c": 0.094}, "Te": {"c": 0.108, "perpendicular to c": 0.103}}}, "structure": {"cell": {"a": 4.561, "c": 24.214}, "sites": [["Tl", "3a", 0, 0, 0], ["Pr", "3b", 0, 0, 0.5], ["Te", "6c", 0, 0, 0.2418]], "relaxed_in": "r²SCAN+rVV10", "starting_structure": "a calculated one from the Materials Project"}, "ground_state": {"method": "r²SCAN+rVV10", "program": "our DFT code", "energy_above_hull_meV_per_atom": 0, "magnetic_order_without_4f_moments": "none"}, "repeats": [{"of": "harmonic phonons", "report": ["VASP repeated the harmonic phonons with r²SCAN+rVV10, on our DFT code's structure, at all its wavevectors. The Born charges and ε∞ are our DFT code's.", "Stability of the harmonic phonons in r²SCAN+rVV10: no mode is imaginary at the wavevectors that were calculated, and the interpolation finds none between them, though it can miss a weak instability to a uniform strain.", "At Γ the optical modes are at 46 (×2), 62, 95 (×2), 105 (×2), 114 and 142 cm⁻¹. That is without the field of a longitudinal wave, with which the highest is 160 cm⁻¹. No mode elsewhere is higher.", "On the zone's boundary, where a wave doubles the cell, the lowest mode at each point is 32 cm⁻¹ at q = (0, 1/2, 1), 35 cm⁻¹ at q = (0, 0, 3/2) and 37 cm⁻¹ at q = (1/2, 0, 1/2). The softest has 64% of its kinetic energy on Tl, 22% on Te and 13% on Pr. Tl moves furthest. Here q is in the reciprocal axes of the conventional cell.", "The spectrum has no gap wider than 6 cm⁻¹.", "The mean frequency is 81 cm⁻¹. By element it is 43 for Tl, 98 for Pr and 91 for Te. At 298 K the root-mean-square displacement along one axis, averaged over all directions, is 0.150 Å for Tl, 0.102 Å for Pr and 0.104 Å for Te. On a superlattice under 10 Å across they may be off by 5% or more, since it has few of the long waves on which they rest.", "The zero-point energy is 15.0 meV per atom, and the vibrational free energy, with it, is −80 meV per atom at 298 K, −271 at 600 K and −584 at 1000 K. At 298 K the entropy is 51.3 and the heat capacity at constant volume 24.6 J/(K·mol of atoms), which is 99% of 3R. These leave out anharmonicity and thermal expansion.", "For this check both codes moved the atoms by about 0.025 Å, and not the first run's 0.003, so our test by energy that the electrons kept their state is looser. VASP's energy at rest isn't tested, since the codes' energies can't be compared.", "The f projector that our DFT code uses for Pr was set by agreement with VASP, so the two codes aren't wholly independent here.", "VASP repeated the forces on our DFT code's structure."], "run_times": {"this_calculation": ["Our DFT code, r²SCAN+rVV10 single point, 18 runs: from 13 s (4 atoms, 392 k-points) to 22 s (8 atoms, 196 k-points) on 16 vCPUs (AMD EPYC), summing to 5.7 min.", "phonopy, phonon spectrum and thermal properties from given force constants (4 atoms): 2 s on 4 vCPUs (AMD EPYC)."]}}], "notes_on_the_results": {"notes": ["The zone's boundary is listed only where a wave doubles the cell. The softest mode there has 65% of its kinetic energy on Tl, 22% on Te and 13% on Pr. Tl moves furthest.", "The spectrum has no gap wider than 6 cm⁻¹.", "The remaining notes are on the crystal's structure and ground state.", "The ground state's band edges weren't searched for again with spin–orbit coupling, so its gap with that may be too wide."]}, "run_times": {"this_property": ["Our DFT code, r²SCAN+rVV10 single point (4 atoms, 392 k-points): 7 s on 4 vCPUs (AMD EPYC).", "Our DFT code, r²SCAN+rVV10 single point, 18 runs: from 9 s (4 atoms, 392 k-points) to 28 s (8 atoms, 196 k-points) on 16 vCPUs (AMD EPYC), summing to 5.5 min.", "Our DFT code, r²SCAN DFPT permittivity and Born charges with their ground state (4 atoms, 108 k-points, 864-point k-mesh for the field's response in a reduced basis, 1,176-point k-mesh for the sum of the electric susceptibility): 2.7 min on 4 vCPUs (AMD EPYC).", "phonopy, phonon spectrum and thermal properties from given force constants (4 atoms): 1 s on 4 vCPUs (Intel Xeon).", "phonopy, phonon density of states from given force constants (4 atoms): 1 s on 4 vCPUs (Intel Xeon).", "phonopy, phonon dispersion from given force constants (4 atoms): 2 s on 4 vCPUs (Intel Xeon).", "Together these used 99 vCPU-minutes."]}}